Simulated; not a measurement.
{"material": "amorphous Co₉₁Nb₇Zr₂", "nominal_atomic_percent": {"Co": 91.0, "Nb": 7.0, "Zr": 2.0}, "how_its_cells_were_made": "The learned potential PET-OMat-S 1.0 cooled 4 melts of about 100 atoms (starting temperature 1600 to 1700 K) at 13 to 120 K/ps, with its pressure corrected to DFT's, to 45% of their starting temperature, and then to 300 K in a few ps. VASP, in r²SCAN at one k-point, with collinear spin from a ferromagnetic start, then relaxed each glass's atoms and volume at 0 K. So fast a quench leaves more disorder than a real glass has, and the composition may really crystallise or unmix.", "cell": "Number 2 of 4. One cell's values scatter about the glass's.", "atoms_in_the_cell": {"Co": 91, "Nb": 7, "Zr": 2}, "structure": {"method": "A learned potential's quench, relaxed in r²SCAN by VASP.", "cubic_cell_side_angstrom": 10.523, "positions_angstrom": {"Co": [[4.89, 8.41, 5.53], [3.07, 8.8, 1.17], [4.17, 2.43, 3.94], [6.34, 1.82, 5.12], [8.11, 3.26, 4.04], [5.71, 8.6, 1.58], [9.08, 9.29, 6.21], [9.38, 4.8, 8.05], [4.92, 3.34, 9.62], [2.47, 6.25, 0.57], [0.83, 9.36, 5.71], [0.35, 4.96, 6.29], [9.55, 9.35, 3.96], [4.76, 4.95, 0.84], [1.34, 9.23, 3.13], [0.84, 1.22, 9.38], [2.64, 0.75, 2.64], [2.47, 7.92, 4.98], [8.33, 5.71, 10.05], [4.29, 6.78, 2.09], [1.02, 4.73, 2.02], [6.01, 6.16, 5.63], [4.78, 8.55, 8.27], [6.64, 3.92, 6.03], [5.34, 0.02, 6.57], [0.6, 9.11, 7.96], [6.03, 7.41, 3.57], [0.08, 6.02, 0.36], [10.13, 0.71, 7.09], [0.9, 8.18, 0.51], [6.24, 1.79, 2.72], [3.62, 5.44, 9.13], [2.62, 3.96, 0.3], [1.3, 10.47, 0.89], [8.53, 2.75, 6.6], [4.5, 7.33, 10.29], [9.78, 9.55, 1.7], [0.19, 0.9, 2.88], [4.72, 9.77, 10.31], [1.0, 0.93, 4.92], [4.01, 6.45, 4.34], [3.97, 6.71, 6.97], [7.62, 0.45, 6.74], [1.99, 6.97, 2.78], [10.1, 9.83, 9.88], [1.21, 5.26, 8.8], [2.43, 9.85, 9.36], [6.17, 2.06, 7.83], [8.35, 0.98, 2.76], [5.71, 1.37, 10.39], [9.86, 3.02, 2.46], [8.5, 9.07, 8.49], [9.65, 7.13, 6.8], [6.46, 10.28, 8.74], [3.98, 8.9, 3.31], [0.35, 2.92, 7.56], [4.15, 4.37, 5.26], [7.95, 8.29, 2.53], [4.32, 2.71, 1.58], [3.28, 4.63, 2.7], [6.0, 5.61, 9.57], [8.94, 5.07, 1.71], [4.78, 0.23, 1.98], [2.1, 2.83, 5.76], [1.79, 2.88, 3.47], [3.24, 1.25, 0.15], [1.49, 6.99, 6.9], [9.0, 1.03, 4.95], [10.13, 4.99, 3.84], [1.38, 2.29, 1.2], [8.06, 6.05, 3.53], [7.37, 3.84, 8.69], [7.91, 7.67, 5.08], [4.14, 0.71, 8.43], [1.98, 0.73, 7.22], [4.27, 2.35, 6.54], [6.75, 6.42, 1.26], [0.15, 7.15, 4.71], [1.9, 5.28, 4.55], [10.25, 7.16, 8.96], [2.94, 9.07, 7.03], [2.37, 7.52, 9.04], [8.58, 5.17, 5.66], [6.75, 8.65, 6.92], [5.08, 4.54, 7.54], [8.83, 7.86, 0.27], [2.65, 4.77, 6.97], [9.68, 1.28, 0.74], [6.71, 8.01, 9.75], [10.1, 7.2, 2.42], [10.35, 2.98, 5.01]], "Nb": [[7.42, 6.37, 7.66], [10.31, 3.6, 10.2], [8.57, 1.5, 8.97], [2.65, 2.87, 8.58], [6.63, 9.89, 4.12], [3.46, 0.22, 5.02], [7.45, 10.28, 0.67]], "Zr": [[5.92, 4.56, 3.34], [7.35, 3.21, 0.8]]}}, "density": {"method": "The volume that VASP's r²SCAN gave after the learned potential's quench.", "known_error": "Against 31 measured amorphous metals it was 3% high on average, and its root-mean-square error in a change was 9%.", "g_per_cm3": 8.83}}